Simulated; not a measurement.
{"series": "Core levels after adsorption of S on α-Al₂O₃(0001)", "what_changes": "how the surface is ended", "about": "These values are gathered from the members' own records, and the series may have further members that aren't given here. A pair of members is compared in the methods that have both. The methods disagree on it if two put it in opposite orders, each by more than any stated margin, and it's otherwise too close to tell if one is within that margin. Signs are counted likewise. A percentage is null where the mean size is within the margin. Agreement between methods doesn't show that they're right.", "quantities": [{"quantity": "S 2p3/2 binding energy from the clean face's vacuum level, in eV", "methods_and_checks": ["Plane-wave PAW DFT in VASP 6.6.1, as the difference of total energies with and without a core hole, corrected on a surface for the hole's periodic images. Each functional takes the same structure, which r²SCAN+rVV10 in our DFT code relaxed, mostly from a learned potential's proposal. Each element's binding energies are tied to one measured line, so the functionals' agreement on their size shows little, and it's their changes between members that test them. The runs have a frozen core, and on our test molecules r²SCAN's 2p shifts of Al, Si, P and S were on average 6 to 7% larger than all-electron PySCF's, by up to 0.6 eV, and some metals' were off by as large a share or more. A small shift whose initial- and final-state parts nearly cancel can be off by a larger one. A member with unlike atoms of an element gives the sort that its note names. Unless the quantity names an element, that atom can be of another element from one member to the next, as the one that binds comes first. Outside metals each face has its own zero, its vacuum level, so a change of binding energy between faces includes that of their potentials, and spectra wouldn't show it as it stands. Members can differ in their site and coverage, and their own records have the known errors."], "members": [{"member": "bare α-Al₂O₃(0001)", "note": "2p3/2 of S, bonded to O and Al of the surface; its own record has a doubt; its sort is unchecked against measurements. Its energy was slow to settle, probably as electrons drifted into a level that the hole pulls down, so every functional's value may include some or all of that transfer.", "r²SCAN": 167.69, "HSE06": 167.87, "PBEsol": 167.71}, {"member": "hydroxylated α-Al₂O₃(0001), with 15.3 bridging OH per nm²", "note": "2p3/2 of S, bonded to O of the surface; its own record has a doubt; its sort is unchecked against measurements. Its energy was slow to settle, probably as electrons drifted into a level that the hole pulls down, so every functional's value may include some or all of that transfer.", "r²SCAN": 166.22, "HSE06": 166.34, "PBEsol": 166.27}], "agreement": {"margin": 0.1, "all methods": {"on_each_member's_sign": {"agree": 2, "disagree": 0}, "on_each_pair's_order": {"agree": 1, "disagree": 0}}, "HSE06 against r²SCAN": {"on_each_member's_sign": {"agree": 2, "disagree": 0}, "on_each_pair's_order": {"agree": 1, "disagree": 0}, "mean_difference": 0.15, "mean_absolute_difference_as_percent_of_the_mean_size": 0.1, "mean_absolute_difference_in_changes_between_members_as_percent_of_their_mean_size": 4.1}, "PBEsol against r²SCAN": {"on_each_member's_sign": {"agree": 2, "disagree": 0}, "on_each_pair's_order": {"agree": 1, "disagree": 0}, "mean_difference": 0.035, "mean_absolute_difference_as_percent_of_the_mean_size": 0.0, "mean_absolute_difference_in_changes_between_members_as_percent_of_their_mean_size": 2.0}}}, {"quantity": "shift from the substrate's own line, of a surface atom that the species has changed, in eV", "methods_and_checks": ["Plane-wave PAW DFT in VASP 6.6.1, as the difference of total energies with and without a core hole, corrected on a surface for the hole's periodic images. Each functional takes the same structure, which r²SCAN+rVV10 in our DFT code relaxed, mostly from a learned potential's proposal. Each element's binding energies are tied to one measured line, so the functionals' agreement on their size shows little, and it's their changes between members that test them. The runs have a frozen core, and on our test molecules r²SCAN's 2p shifts of Al, Si, P and S were on average 6 to 7% larger than all-electron PySCF's, by up to 0.6 eV, and some metals' were off by as large a share or more. A small shift whose initial- and final-state parts nearly cancel can be off by a larger one. A member with unlike atoms of an element gives the sort that its note names. Unless the quantity names an element, that atom can be of another element from one member to the next, as the one that binds comes first. Outside metals each face has its own zero, its vacuum level, so a change of binding energy between faces includes that of their potentials, and spectra wouldn't show it as it stands. Members can differ in their site and coverage, and their own records have the known errors."], "members": [{"member": "bare α-Al₂O₃(0001)", "note": "1s of surface O bonded to 3 Al, and to S of the species; its sort is unchecked against measurements", "r²SCAN": 1.89, "HSE06": 1.88, "PBEsol": 1.84}, {"member": "hydroxylated α-Al₂O₃(0001), with 15.3 bridging OH per nm²", "note": "1s of surface O bonded to H and 2 Al, and to S of the species; its sort is unchecked against measurements", "r²SCAN": 3.16, "HSE06": 3.11, "PBEsol": 3.04}], "agreement": {"margin": 0.1, "all methods": {"on_each_member's_sign": {"agree": 2, "disagree": 0}, "on_each_pair's_order": {"agree": 1, "disagree": 0}}, "HSE06 against r²SCAN": {"on_each_member's_sign": {"agree": 2, "disagree": 0}, "on_each_pair's_order": {"agree": 1, "disagree": 0}, "mean_difference": -0.03, "mean_absolute_difference_as_percent_of_the_mean_size": 1.2, "mean_absolute_difference_in_changes_between_members_as_percent_of_their_mean_size": 3.1}, "PBEsol against r²SCAN": {"on_each_member's_sign": {"agree": 2, "disagree": 0}, "on_each_pair's_order": {"agree": 1, "disagree": 0}, "mean_difference": -0.085, "mean_absolute_difference_as_percent_of_the_mean_size": 3.4, "mean_absolute_difference_in_changes_between_members_as_percent_of_their_mean_size": 5.5}}}]}